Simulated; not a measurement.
{"title": "On chlorinated monoclinic HfO₂(-111), with 9.2 Cl per nm², one Hf atom takes 2 C₂H₅ in exchange for the surface's halide", "sort": "ligand exchange", "process": "A model of a step in thermal atomic layer etching. Materials and reagents are varied systematically, so this pair needn't be a known or workable etch.", "surface": "chlorinated monoclinic HfO₂(-111), with 9.2 Cl per nm². The reacting atom is one of the top Hf atoms, chosen for its bonds to Cl. As prepared it has 4 O and 3 Cl as neighbours, of which no Cl is terminal. But the starting surface here is a rebuilt form that a search found, 0.76 eV below the prepared one in r²SCAN+rVV10, in which the Hf atom has already come out onto the surface, 3.2 Å from its site, and has 5 Cl and 1 O as neighbours. Some O and Cl have also changed sites.", "notation": "Each energy is that of its equation's right side less the left, so it's negative where energy is released. What isn't in square brackets is a gas.", "series": [{"series": "On chlorides, heavier halides and chlorinated surfaces, a metal atom takes 2 C₂H₅ in exchange for the surface's halide", "what_changes": "the surface", "here": "chlorinated monoclinic HfO₂(-111), with 9.2 Cl per nm²"}, {"series": "On surfaces of HfO₂ that end in a halide, a metal atom takes 2 C₂H₅ in exchange for the surface's halide", "what_changes": "the face or the site", "here": "chlorinated monoclinic HfO₂(-111), with 9.2 Cl per nm²"}, {"series": "On chlorinated monoclinic HfO₂(-111), with 9.2 Cl per nm², one Hf atom takes 2 of an anionic ligand in exchange for the surface's halide", "what_changes": "the ligand", "here": "C₂H₅"}, {"series": "On chlorinated monoclinic HfO₂(-111), with 9.2 Cl per nm², one Hf atom takes one C₂H₅ after another", "what_changes": "their number", "here": 2}], "method": {"slab": "The slab was cut from the bulk crystal, with 3 trilayers, of which the lowest is held. Some of the top layer's O were each exchanged for two Cl, at places that were sought with the learned potential PET-MAD and ranked in r²SCAN+rVV10. Its back has the same ending, which is held too. For this record DFT relaxed all but the 42 held atoms of the slab's 120 (Hf₃₆O₆₀Cl₂₄), in a periodic cell of 11.87 by 12.09 Å at 114° (1.31 nm²) that is 30 Å high.", "dft": "Plane-wave PAW DFT in our DFT code, with a cutoff of 570 eV (around which the plane waves fade out), the Γ point alone, Gaussian smearing of 0.02 eV and a dipole correction. Each gas is one molecule in a box, at the same cutoff. Structures were converged on r²SCAN+rVV10's own forces, to 0.03 eV/Å unless a doubt says otherwise, by our optimiser, in which a learned potential only chooses the next point. Each energy is then a single point with a search for lower electronic states, magnetic ones included. The values in HSE06-D3(BJ), rev-vdW-DF2, RPBE and ωB97M-V are such single points on r²SCAN+rVV10's structures, and not those methods' own minima or saddles. RPBE has no dispersion term, so can put a state that dispersion binds, as it does a large adsorbed molecule, far too high.", "search": "Each changed surface was searched with the potential PET-MAD-S 1.6, learned from r²SCAN without spin, with D3(BJ) added, in 288 to 528 relaxations from random starts, short hot dynamics, ligands placed anew and hops of anions. Only forms in which every ligand is whole and bonded to the reacting atom, and no other metal atom has moved by over 1.6 Å, were counted. Those counts include a deeper search, from new starts and with more moves of anions, for the starting surface, the surface with 1 C₂H₅ on its Hf atom and 1 Cl fewer, the surface with 2 C₂H₅ on its Hf atom and 2 Cl fewer and the surface without its Hf atom and 4 Cl. The prepared surface stays the start unless DFT puts another form over 0.1 eV lower. The vacancy was also searched without the limit on moves, which gained 0.1 eV at most. More starts were then made from these states' forms and their relatives' (with other ligands, or more or fewer, on this slab or a like one), and most were first relaxed and ranked with a second learned potential. Such a start led DFT to the given form of [the starting surface], [the surface with 1 C₂H₅ on its Hf atom and 1 Cl fewer] and [the surface with 2 C₂H₅ on its Hf atom and 2 Cl fewer]. This record's counts and times leave out that ranking, and the starts that weren't kept. Molecules' shapes and spins were searched with the learned potential OrbMol-v2. DFT relaxed the lowest one or few of each, and its own lowest is given. A lower form may exist."}, "known_errors": ["This sort missed our check against the temperatures at which chlorosilanes and TiCl₄ begin to etch fluoride powders, which tests only an order. Over 17 cases, the energy of an atom's whole removal from one flat face in r²SCAN+rVV10 put 28 of 38 like pairs (74%) in the measured order, where the mark was 75% and chance gives 50%. Those cases rest on seven slabs, and no other ligand or sort of surface was tested.", "A search with twice the effort and another seed led DFT to a form of one of the changed surfaces over 0.1 eV lower in 11 of 46 repeated cases (by up to 1.33 eV). Those repeats were made without any deeper search. On halides, slabs with 1.5 to 2.1 times the atoms changed 12 cases' energies by 0.076 eV on average (2.1% of their mean size), and by at most 0.22. VASP, on the same structures and where it found the same total moments, changed 26 cases' energies by 0.035 eV on average (1.3% of their mean size), and by at most 0.18. A finer k-mesh changed 24 cases' energies by 0.007 eV on average (0.2% of their mean size), and by at most 0.08.", "With two or more ligands on the atom, one search alone can miss a far lower form. ", "Molecules and crystals passed our check of the changes between like cases, against measured or tabulated enthalpies, which include the vibrations that these energies lack. r²SCAN+rVV10's mean errors, with their shares of the enthalpies' mean size, were 0.17 eV (5%) for 19 sublimations of halides, 0.10 eV (9%) for 13 gaseous dimers and adducts, 0.31 eV (33%) for 9 gas reactions that each exchange two to four F for Cl (half of it from InF₃ alone) and 0.33 eV (35%) for 4 reactions that form gaseous acetylacetonates. In the first two groups its values mostly lie above the enthalpies. On r²SCAN+rVV10's structures the four shares were 4, 8, 50 and 52% in HSE06-D3(BJ); 11, 10, 39 and 46% in rev-vdW-DF2; 43, 42, 41 and 53% in RPBE; 4, 5, 35 and 24% in ωB97M-V.", "Energies are electronic ones, extrapolated to no smearing, with no zero-point, thermal or entropy terms and no spin–orbit coupling. They hold for this slab and coverage, and the slab's size wasn't varied for this case.", "These are differences between minima. No barrier was calculated, nor any decomposition of the ligands, and each gas is the one written molecule, though some would condense or form larger ones."], "doubts": ["Its Cl are crowded, as close as about 3 Å, so taking one off also releases strain."], "values": [{"quantity": "energy to take up the last ligand from its acid", "definition": "[the surface with 1 C₂H₅ on its Hf atom and 1 Cl fewer] + C₂H₆ → [the surface with 2 C₂H₅ on its Hf atom and 2 Cl fewer] + HCl", "eV": {"r²SCAN+rVV10": 2.32, "HSE06-D3(BJ)": 2.28, "rev-vdW-DF2": 2.24, "RPBE": 2.39, "ωB97M-V": 2.26}, "agreement": "The 4 methods with dispersion agree on the sign, and span 0.08 eV, or 3% of r²SCAN+rVV10's value. RPBE, without dispersion, has the same sign as r²SCAN+rVV10."}, {"quantity": "energy for the atom to leave with its ligands", "definition": "[the surface with 2 C₂H₅ on its Hf atom and 2 Cl fewer] → [the surface without its Hf atom and 4 Cl] + HfCl₂(C₂H₅)₂", "eV": {"r²SCAN+rVV10": 2.38, "HSE06-D3(BJ)": 2.61, "rev-vdW-DF2": 1.93, "RPBE": -0.07, "ωB97M-V": 2.64}, "agreement": "The 4 methods with dispersion agree on the sign, and span 0.71 eV, or 30% of r²SCAN+rVV10's value. RPBE, without dispersion, has the opposite sign to r²SCAN+rVV10."}, {"quantity": "energy for the atom to leave as its plain halide", "definition": "[the starting surface] → [the surface without its Hf atom and 4 Cl] + HfCl₄", "eV": {"r²SCAN+rVV10": 2.27, "HSE06-D3(BJ)": 2.53, "rev-vdW-DF2": 1.85, "RPBE": 0.02, "ωB97M-V": 2.51}, "agreement": "The 4 methods with dispersion agree on the sign, and span 0.68 eV, or 30% of r²SCAN+rVV10's value."}, {"quantity": "energy of the whole removal from this site", "definition": "[the starting surface] + 2 C₂H₆ → [the surface without its Hf atom and 4 Cl] + HfCl₂(C₂H₅)₂ + 2 HCl", "eV": {"r²SCAN+rVV10": 6.71, "HSE06-D3(BJ)": 6.86, "rev-vdW-DF2": 6.13, "RPBE": 4.4, "ωB97M-V": 6.84}, "agreement": "The 4 methods with dispersion agree on the sign, and span 0.73 eV, or 11% of r²SCAN+rVV10's value. RPBE, without dispersion, has the same sign as r²SCAN+rVV10."}], "notes": ["In the search for the surface with 2 C₂H₅ on its Hf atom and 2 Cl fewer, the learned potential met a form 0.74 eV below the given one, in which a ligand broke up or bonded to another atom than a metal's, and which DFT didn't calculate. That potential is unreliable where electrons pass to such a metal: it put a hydride on ZrF₄ 2.2 eV lower with its H moved to an F, which in r²SCAN+rVV10 is 2.7 eV higher.", "With 2 C₂H₅, a form with a ligand on a neighbouring atom may lie lower.", "Around the vacancy, 1 of the surface's own O has changed site. That state's energy includes this, on which the methods can differ much."], "states": {"about": "All of these are r²SCAN+rVV10's, unless a key names another method. An atom's number is its place in the cell, and a bonded neighbour is any atom within about 1.3 times the sum of the covalent radii. A slab's gap and edges are those of the whole thin slab at its k-points, surface states and underside included, so they aren't the material's own. Where a molecule has no bound empty level, its LUMO is a state of its box. The dipole is the whole cell's, and is positive where its positive end is on top. Numbers differ from state to state. Positions are those of the reacting atom, its ligands and their bonded neighbours, or of the atoms around a vacancy, with the vacuum along +z.", "each": [{"state": "the starting surface", "formula": "Hf₃₆O₆₀Cl₂₄", "other_starts_relaxed_by_dft_lie_higher_by_eV": [0.72, 0.72, 0.75, 0.76], "bonded_neighbours_Å": {"Hf107": "O104 2.06, Cl109 2.29, Cl110 2.34, Cl120 2.50, Cl114 2.52, Cl116 2.86"}, "bonds_that_tie_it_to_the_surface_Å": {"Hf107": [2.06, 2.5, 2.52, 2.86]}, "bader_charges_e": {"Hf107": 2.5}, "gap_eV": {"r²SCAN+rVV10": 3.55, "HSE06-D3(BJ)": 4.51}, "band_edges_from_the_vacuum_eV": {"r²SCAN+rVV10": {"highest_filled": -7.9, "lowest_empty": -4.36}, "HSE06-D3(BJ)": {"highest_filled": -8.5, "lowest_empty": -4.0}}, "dipole_e_Å": -0.1, "positions_Å": "O104 6.71 9.08 15.71; Hf107 6.29 8.54 17.65; Cl109 7.94 8.76 19.23; Cl110 4.61 7.65 19.00; Cl114 7.03 6.25 16.92; Cl116 3.93 8.69 16.04; Cl120 5.54 10.93 17.63"}, {"state": "the surface with 1 C₂H₅ on its Hf atom and 1 Cl fewer", "formula": "Hf₃₆C₂H₅O₆₀Cl₂₃", "other_starts_relaxed_by_dft_lie_higher_by_eV": [0.73, 0.73, 0.73, 0.99, 0.99, 0.99, 1.45], "bonded_neighbours_Å": {"Hf107": "O104 2.07, C120 2.15, Cl110 2.35, Cl119 2.51, Cl113 2.52, Cl115 2.92"}, "bonds_that_tie_it_to_the_surface_Å": {"Hf107": [2.07, 2.51, 2.52, 2.92]}, "ligands'_bonds_to_metal_atoms_Å": ["C₂H₅: C120–Hf107 2.15"], "rise_from_its_starting_place_Å": 0.0, "bader_charges_e": {"Hf107": 2.43, "C120": -0.49, "sum over the ligands": -0.43}, "gap_eV": {"r²SCAN+rVV10": 2.7, "HSE06-D3(BJ)": 3.64}, "dipole_e_Å": 0.07}, {"state": "the surface with 2 C₂H₅ on its Hf atom and 2 Cl fewer", "formula": "Hf₃₆C₄H₁₀O₆₀Cl₂₂", "other_starts_relaxed_by_dft_lie_higher_by_eV": [0.55, 0.58, 0.76, 1.28, 1.28, 1.33, 1.33], "bonded_neighbours_Å": {"Hf107": "O104 2.12, C119 2.17, C126 2.19, Cl118 2.52, Cl112 2.52, Cl114 2.97"}, "bonds_that_tie_it_to_the_surface_Å": {"Hf107": [2.12, 2.52, 2.52, 2.97]}, "ligands'_bonds_to_metal_atoms_Å": ["C₂H₅: C119–Hf107 2.17", "C₂H₅: C126–Hf107 2.19"], "rise_from_its_starting_place_Å": 0.04, "bader_charges_e": {"Hf107": 2.37, "C119": -0.48, "C126": -0.47, "sum over the ligands": -0.96}, "gap_eV": {"r²SCAN+rVV10": 2.47, "HSE06-D3(BJ)": 3.42}, "band_edges_from_the_vacuum_eV": {"r²SCAN+rVV10": {"highest_filled": -6.3, "lowest_empty": -3.82}, "HSE06-D3(BJ)": {"highest_filled": -6.89, "lowest_empty": -3.47}}, "dipole_e_Å": 0.28, "positions_Å": "O104 6.69 9.09 15.65; Hf107 6.40 8.59 17.69; Cl112 7.03 6.26 16.96; Cl114 3.89 8.74 16.10; Cl118 5.66 10.99 17.62; C119 8.00 8.68 19.14; C120 7.95 9.87 20.12; H121 7.86 7.74 19.70; H122 8.99 8.59 18.69; H123 6.97 9.97 20.59; H124 8.68 9.76 20.92; H125 8.16 10.81 19.61; C126 4.81 8.01 19.08; C127 3.72 6.94 19.06; H128 5.49 7.82 19.93; H129 4.35 8.99 19.29; H130 2.99 7.12 18.27; H131 4.14 5.94 18.91; H132 3.16 6.92 20.00"}, {"state": "C₂H₆", "formula": "C₂H₆", "bonded_neighbours_Å": {"H1": "C2 1.09"}, "bader_charges_e": {"H1": -0.02, "C2": 0.06}}, {"state": "HCl", "formula": "HCl", "bonded_neighbours_Å": {"H1": "Cl2 1.28"}, "bader_charges_e": {"H1": 0.29, "Cl2": -0.29}}, {"state": "the surface without its Hf atom and 4 Cl", "formula": "Hf₃₅O₆₀Cl₂₀", "other_starts_relaxed_by_dft_lie_higher_by_eV": [0.0, 0.34, 0.34, 0.5], "bonded_neighbours_Å": {"Cl115": "Hf94 2.48, Hf101 2.60", "O104": "Hf88 1.93, Hf101 1.98", "Hf101": "O104 1.98, O98 1.98, O77 2.00, O93 2.15, O87 2.29, Cl115 2.60", "Hf94": "O99 2.06, O85 2.11, O82 2.12, O93 2.16, O73 2.22, Cl115 2.48, Cl111 2.68", "Cl108": "Hf59 2.53, Hf89 2.55", "Cl109": "Hf95 2.54, Hf100 2.62", "Hf89": "O105 2.04, O80 2.05, O85 2.20, O83 2.25, O71 2.34, Cl114 2.38, Cl108 2.55", "Hf88": "O104 1.93, O84 2.08, O92 2.14, O79 2.20, O72 2.24, O87 2.26, Cl113 2.69"}, "gap_eV": {"r²SCAN+rVV10": 3.48, "HSE06-D3(BJ)": 4.45}, "dipole_e_Å": 0.34, "positions_Å": "Hf88 2.24 9.04 14.48; Hf89 7.80 5.41 14.71; Hf94 8.46 9.37 14.71; Hf101 5.12 10.62 14.81; O104 3.85 9.27 15.52; Cl108 5.81 6.82 13.96; Cl109 3.71 5.14 16.27; Cl115 6.57 9.03 16.29"}, {"state": "HfCl₂(C₂H₅)₂", "formula": "HfC₄H₁₀Cl₂", "bonded_neighbours_Å": {"Hf1": "C4 2.17, C11 2.17, Cl3 2.33, Cl2 2.33"}, "bader_charges_e": {"Hf1": 2.28, "Cl2": -0.65, "Cl3": -0.65, "C4": -0.47, "C11": -0.47}, "homo_lumo_gap_eV": {"r²SCAN+rVV10": 4.5, "HSE06-D3(BJ)": 5.45}, "positions_Å": "Hf1 8.34 9.87 8.70; Cl2 7.33 10.87 6.85; Cl3 8.28 10.95 10.76; C4 10.41 9.45 8.17; C5 10.51 8.48 6.99; H6 10.91 9.04 9.06; H7 10.92 10.40 7.95; H8 10.04 8.89 6.09; H9 10.04 7.52 7.20; H10 11.56 8.27 6.73; C11 7.52 7.88 8.97; C12 8.37 7.03 9.93; H13 7.43 7.39 7.99; H14 6.49 7.98 9.35; H15 9.37 6.87 9.54; H16 7.93 6.04 10.10; H17 8.47 7.50 10.91"}, {"state": "HfCl₄", "formula": "HfCl₄", "bonded_neighbours_Å": {"Hf1": "Cl5 2.30, Cl4 2.30, Cl2 2.30, Cl3 2.30"}, "bader_charges_e": {"Hf1": 2.39, "Cl5": -0.6}}]}, "run_times": ["r²SCAN+rVV10 relaxation in our DFT code, with the learned potential PET-MAD choosing the steps, 33 runs (115 to 132 atoms): 49 to 426 s each on 16 vCPUs (AMD EPYC, AMD EPYC 9755, Intel Xeon, Intel Xeon 6975P-C).", "r²SCAN+rVV10 single point in our DFT code, with a search for lower electronic states, 33 runs (115 to 132 atoms): 109 to 562 s each on 16 vCPUs (AMD EPYC, AMD EPYC 9755, Intel Xeon).", "search for low forms with the learned potential PET-MAD and D3(BJ), 6 runs (115 to 132 atoms): 1,152 to 3,334 s each on 16 vCPUs (AMD EPYC, Intel Xeon).", "search for low forms with the learned potential PET-MAD and D3(BJ), 3 runs (115 to 120 atoms): 1,703 to 2,134 s each on 32 vCPUs (AMD EPYC, Intel Xeon).", "rev-vdW-DF2 single point in our DFT code, with a search for lower electronic states, 5 runs (115 to 132 atoms): 59 to 202 s each on 16 vCPUs (AMD EPYC, AMD EPYC 9755).", "RPBE single point in our DFT code, with a search for lower electronic states, 5 runs (115 to 132 atoms): 42 to 156 s each on 16 vCPUs (AMD EPYC, AMD EPYC 9755).", "HSE06-D3(BJ) single point in our DFT code, with a search for lower electronic states, 3 runs (120 to 132 atoms): 22 to 32 s each on one H100.", "ωB97M-V single point in our DFT code, with a search for lower electronic states, 3 runs (120 to 132 atoms): 69 to 77 s each on one H100.", "search for a molecule's low forms with the learned potential OrbMol-v2, 4 runs (2 to 17 atoms): 9 to 63 s each on 8 vCPUs (AMD EPYC, Intel Xeon).", "r²SCAN+rVV10 relaxation of a molecule in our DFT code, with the learned potential OrbMol-v2 choosing the steps, 4 runs (2 to 17 atoms): 13 to 70 s each on 16 vCPUs (AMD EPYC, Intel Xeon).", "r²SCAN+rVV10 single point of a molecule in our DFT code, with a search for lower electronic states, 4 runs (2 to 17 atoms): 37 to 135 s each on 8 vCPUs (AMD EPYC, Intel Xeon).", "rev-vdW-DF2 single point of a molecule in our DFT code, with a search for lower electronic states, 4 runs (2 to 17 atoms): 21 to 61 s each on 8 vCPUs (AMD EPYC, Intel Xeon).", "RPBE single point of a molecule in our DFT code, with a search for lower electronic states, 4 runs (2 to 17 atoms): 9 to 37 s each on 8 vCPUs (AMD EPYC, Intel Xeon).", "HSE06-D3(BJ) single point of a molecule in our DFT code, with a search for lower electronic states, 2 runs (2 to 8 atoms): 17 to 24 s each on 8 vCPUs (AMD EPYC).", "ωB97M-V single point of a molecule in our DFT code, with a search for lower electronic states, 2 runs (2 to 8 atoms): 60 to 65 s each on 8 vCPUs (AMD EPYC).", "HSE06-D3(BJ) single point in our DFT code, with a search for lower electronic states (115 atoms): 23 s on one H200.", "ωB97M-V single point in our DFT code, with a search for lower electronic states (115 atoms): 60 s on one H200.", "HSE06-D3(BJ) single point of a molecule in our DFT code, with a search for lower electronic states (17 atoms): 44 s on 16 vCPUs (AMD EPYC).", "ωB97M-V single point of a molecule in our DFT code, with a search for lower electronic states (17 atoms): 191 s on 16 vCPUs (Intel Xeon).", "HSE06-D3(BJ) single point of a molecule in our DFT code, with a search for lower electronic states (5 atoms): 12 s on one H100.", "ωB97M-V single point of a molecule in our DFT code, with a search for lower electronic states (5 atoms): 16 s on one H200.", "HSE06-D3(BJ) single point in our DFT code, with a search for lower electronic states (115 atoms): 547 s on 16 vCPUs (AMD EPYC).", "ωB97M-V single point in our DFT code, with a search for lower electronic states (115 atoms): 2,744 s on 16 vCPUs (AMD EPYC)."]}